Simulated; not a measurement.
{"formula": "Ba2CoCl6", "space_group": "P2_1/c", "property": "a calculation that gave no result", "of": {"calculation": "magnetocrystalline anisotropy", "settings": {"functional": "r2SCAN", "self-consistent": false}}, "method": {"name": "magnetocrystalline anisotropy, for the crystal as relaxed in r²SCAN+U+rVV10 (U = 2.3 eV on Co)", "program": "dft"}, "notes": ["The remaining notes are on the crystal's structure and ground state.", "In our tests on five chlorides and bromides, the gap in r²SCAN with a U was up to 1.5 eV too narrow.", "r²SCAN+U+rVV10 can choose the wrong magnetic order, or give one to a crystal that really has none."], "caution": "The crystal's structure or ground state is in some doubt; see the notes after the results.", "structure": {"cell": {"a": 9.058, "b": 8.08, "c": 15.588, "beta": 125.18}, "sites": [["Ba", "4e", 0.0257, 0.2204, 0.4055], ["Ba", "4e", 0.4332, 0.1061, 0.2961], ["Co", "4e", 0.2996, 0.6425, 0.4317], ["Cl", "4e", 0.0102, 0.0783, 0.2055], ["Cl", "4e", 0.2113, 0.1032, 0.6357], ["Cl", "4e", 0.249, 0.5679, 0.5701], ["Cl", "4e", 0.286, 0.5735, 0.961], ["Cl", "4e", 0.3634, 0.7304, 0.3034], ["Cl", "4e", 0.3695, 0.149, 0.9253]], "relaxed_in": "r²SCAN+U+rVV10 (U = 2.3 eV on Co)", "starting_structure": "a measured one from the Crystallography Open Database"}, "ground_state": {"method": "r²SCAN+U+rVV10", "program": "dft", "energy_above_hull_meV_per_atom": 8, "magnetic_order": "antiferromagnetic", "kind_of_order_is_decided_in_this_method": false}, "notes_on_the_results": {"notes": ["The anisotropy is not settled, since the spins' response to spin–orbit coupling comes out unstable. An unstable response may be the method's fault, or the calculated collinear order may be no minimum.", "The remaining notes are on the crystal's structure and ground state.", "The magnetic order is undecided, since the lowest states are too close to rank with confidence."]}, "run_times": {"this_calculation": ["r²SCAN single point with force-theorem magnetic anisotropy, stopped by an error, 3 runs (36 atoms, 12 k-points, spin-polarised): 3.5 to 8.6 min each on 16 vCPUs (AMD EPYC), summing to 20 min."]}}